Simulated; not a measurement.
{"material": "amorphous Sc₀.₆La₀.₄O₁.₅ on GaN", "family": "amorphous insulators on GaN and silicon carbide", "design": {"channel": "GaN", "host": "Sc", "guest": "La", "share": 0.4, "nitrogen": 0}, "what": "one periodic stack of amorphous Sc₀.₆La₀.₄O₁.₅ and GaN(0001), with two interfaces", "formula": "Ga120La17Sc25H18N120O72", "method": "Quenched from the melt with the learned potential PET-MAD, and partly relaxed in r²SCAN with the channel's inner planes held. The barriers use this stack's line-up, HSE06 edges for the channel, and dielectric-dependent PBE0 edges for the vibrating glass. The channel is two mirrored halves, whose backs are capped with hydrogen and face each other across a gap.", "check_against_measurements": {"summary": "Barriers for holes were compared with 18 photoemission values from three groups, mostly of simple oxides on GaN. A change of insulator within one group's values was 0.63 eV off, against 1.03 eV for predicting no change, but among the metal oxides alone it was hardly better than predicting no change. Barriers for electrons failed the same check (1.6 eV off, no better than no change), and oxynitrides, the interface's own dipole and the other properties are unchecked.", "properties": {"barrier for holes": {"bar": "missed, with an error in a change of 0.63 eV, where 0.5 was allowed and predicting no change gives 1.03", "least_change_taken_as_resolved": "0.65 eV"}}, "failed": {"barrier for electrons": "an error in a change of 1.63 eV, against a bar of 0.50 and 1.60 for predicting no change"}}, "known_limit": "Against 12 measured cases on GaN and SiC, ten of this method's conduction edges were within about 0.8 eV, as often high as low. MgO's was about 3 eV too low, and that of an oxide of Al and Ti 1.5 eV too high. So a change in the barrier for electrons between insulators was no better than predicting none.", "caveats": ["By our own rule, a cell is partly crystallised if its cations' strongest Bragg peak is over half a perfect crystal's. Glassy ones have 0.15 to 0.4 of it, and some lie between.", "The hybrid's gaps of these glasses can miss those of real films by about 2 eV either way. Silica's is 9.9 eV against a measured 8.9 (Afanas'ev and Stesmans, 2000), and MgO's barriers on GaN are 2.3 eV for holes and 0.1 for electrons, against a measured 1.2 and 2.8 (Supardan and colleagues, 2019)."], "quench_ps": 13.8, "partly_crystallised": false, "strongest_bragg_peak_of_the_cations": 0.186, "barriers_ev": {"electrons": 1.816, "holes": 0.651}, "r2scan_gap_at_one_k_point_ev": 2.037, "largest_force_left_ev_angstrom": 0.105, "structure_from_learned_potential": {"lattice_angstrom": [[9.567, 5.524, 0.0], [-9.567, 5.524, 0.0], [0.0, 0.0, 47.087]], "sites_fractional": [["Ga", 0.0018, 0.5039, 0.5969], ["Ga", 0.1626, 0.8333, 0.5964], ["Ga", 0.0014, 0.9993, 0.5968], ["Ga", 0.1633, 0.3297, 0.5958], ["Ga", 0.3338, 0.6631, 0.5961], ["Ga", 0.3322, 0.1674, 0.5961], ["Ga", 0.4996, 0.4981, 0.5953], ["Ga", 0.665, 0.83, 0.5933], ["Ga", 0.4976, 0.9955, 0.5952], ["Ga", 0.6702, 0.3319, 0.5968], ["Ga", 0.8307, 0.6648, 0.5937], ["Ga", 0.8298, 0.1624, 0.596], ["N", 0.1677, 0.6678, 0.583], ["N", 0.3315, 0.9993, 0.583], ["N", 0.1663, 0.1659, 0.582], ["N", 0.3311, 0.4954, 0.5824], ["N", 0.4972, 0.8293, 0.5813], ["N", 0.503, 0.332, 0.5829], ["N", 0.6636, 0.663, 0.5808], ["N", 0.8346, 0.9999, 0.5824], ["N", 0.6654, 0.164, 0.5826], ["N", 0.8336, 0.4977, 0.5822], ["N", 0.9982, 0.8333, 0.5819], ["N", 0.9962, 0.3328, 0.5834], ["Ga", 0.1668, 0.6669, 0.5412], ["Ga", 0.3329, 0.9999, 0.5411], ["Ga", 0.1667, 0.1666, 0.5408], ["Ga", 0.3331, 0.4995, 0.5408], ["Ga", 0.4991, 0.8325, 0.5403], ["Ga", 0.5006, 0.333, 0.5411], ["Ga", 0.666, 0.6659, 0.5399], ["Ga", 0.8343, 0.0005, 0.5407], ["Ga", 0.6666, 0.1666, 0.5408], ["Ga", 0.8334, 0.4992, 0.5407], ["Ga", 0.0003, 0.834, 0.5406], ["Ga", 0.9995, 0.3335, 0.5412], ["N", 0.0, 0.5, 0.5271], ["N", 0.1667, 0.8333, 0.5271], ["N", 0.0, 0.0, 0.5271], ["N", 0.1667, 0.3333, 0.5271], ["N", 0.3333, 0.6667, 0.5271], ["N", 0.3333, 0.1667, 0.5271], ["N", 0.5, 0.5, 0.5271], ["N", 0.6667, 0.8333, 0.5271], ["N", 0.5, 0.0, 0.5271], ["N", 0.6667, 0.3333, 0.5271], ["N", 0.8333, 0.6667, 0.5271], ["N", 0.8333, 0.1667, 0.5271], ["Ga", 0.0, 0.5, 0.4856], ["Ga", 0.1667, 0.8333, 0.4856], ["Ga", 0.0, 0.0, 0.4856], ["Ga", 0.1667, 0.3333, 0.4856], ["Ga", 0.3333, 0.6667, 0.4856], ["Ga", 0.3333, 0.1667, 0.4856], ["Ga", 0.5, 0.5, 0.4856], ["Ga", 0.6667, 0.8333, 0.4856], ["Ga", 0.5, 0.0, 0.4856], ["Ga", 0.6667, 0.3333, 0.4856], ["Ga", 0.8333, 0.6667, 0.4856], ["Ga", 0.8333, 0.1667, 0.4856], ["N", 0.1667, 0.6667, 0.472], ["N", 0.3333, 1.0, 0.472], ["N", 0.1667, 0.1667, 0.472], ["N", 0.3333, 0.5, 0.472], ["N", 0.5, 0.8333, 0.472], ["N", 0.5, 0.3333, 0.472], ["N", 0.6667, 0.6667, 0.472], ["N", 0.8333, 1.0, 0.472], ["N", 0.6667, 0.1667, 0.472], ["N", 0.8333, 0.5, 0.472], ["N", 0.0, 0.8333, 0.472], ["N", 1.0, 0.3333, 0.472], ["Ga", 0.1667, 0.6667, 0.4304], ["Ga", 0.3333, 1.0, 0.4304], ["Ga", 0.1667, 0.1667, 0.4304], ["Ga", 0.3333, 0.5, 0.4304], ["Ga", 0.5, 0.8333, 0.4304], ["Ga", 0.5, 0.3333, 0.4304], ["Ga", 0.6667, 0.6667, 0.4304], ["Ga", 0.8333, 1.0, 0.4304], ["Ga", 0.6667, 0.1667, 0.4304], ["Ga", 0.8333, 0.5, 0.4304], ["Ga", 0.0, 0.8333, 0.4304], ["Ga", 1.0, 0.3333, 0.4304], ["N", 0.0, 0.5, 0.4168], ["N", 0.1667, 0.8333, 0.4168], ["N", 0.0, 0.0, 0.4168], ["N", 0.1667, 0.3333, 0.4168], ["N", 0.3333, 0.6667, 0.4168], ["N", 0.3333, 0.1667, 0.4168], ["N", 0.5, 0.5, 0.4168], ["N", 0.6667, 0.8333, 0.4168], ["N", 0.5, 0.0, 0.4168], ["N", 0.6667, 0.3333, 0.4168], ["N", 0.8333, 0.6667, 0.4168], ["N", 0.8333, 0.1667, 0.4168], ["Ga", 0.0, 0.5, 0.3752], ["Ga", 0.1667, 0.8333, 0.3752], ["Ga", 0.0, 0.0, 0.3752], ["Ga", 0.1667, 0.3333, 0.3752], ["Ga", 0.3333, 0.6667, 0.3752], ["Ga", 0.3333, 0.1667, 0.3752], ["Ga", 0.5, 0.5, 0.3752], ["Ga", 0.6667, 0.8333, 0.3752], ["Ga", 0.5, 0.0, 0.3752], ["Ga", 0.6667, 0.3333, 0.3752], ["Ga", 0.8333, 0.6667, 0.3752], ["Ga", 0.8333, 0.1667, 0.3752], ["N", 0.1667, 0.6667, 0.3616], ["N", 0.3333, 1.0, 0.3616], ["N", 0.1667, 0.1667, 0.3616], ["N", 0.3333, 0.5, 0.3616], ["N", 0.5, 0.8333, 0.3616], ["N", 0.5, 0.3333, 0.3616], ["N", 0.6667, 0.6667, 0.3616], ["N", 0.8333, 1.0, 0.3616], ["N", 0.6667, 0.1667, 0.3616], ["N", 0.8333, 0.5, 0.3616], ["N", 0.0, 0.8333, 0.3616], ["N", 1.0, 0.3333, 0.3616], ["H", 0.3333, 1.0, 0.34], ["H", 0.1667, 0.1667, 0.34], ["H", 0.3333, 0.5, 0.34], ["H", 0.5, 0.8333, 0.34], ["H", 0.6667, 0.6667, 0.34], ["H", 0.6667, 0.1667, 0.34], ["H", 0.8333, 0.5, 0.34], ["H", 0.0, 0.8333, 0.34], ["H", 1.0, 0.3333, 0.34], ["Ga", 0.9986, 0.499, 0.9997], ["Ga", 0.1657, 0.8329, 0.0009], ["Ga", 0.9999, 0.0069, 0.9968], ["Ga", 0.1728, 0.3394, 0.9985], ["Ga", 0.3297, 0.6674, 0.0011], ["Ga", 0.3254, 0.1621, 0.9994], ["Ga", 0.5002, 0.5018, 0.0006], ["Ga", 0.666, 0.8357, 0.0082], ["Ga", 0.498, 0.0041, 0.9996], ["Ga", 0.661, 0.3343, 0.9998], ["Ga", 0.8363, 0.6707, 0.0081], ["Ga", 0.8312, 0.171, 0.9978], ["N", 0.1619, 0.6643, 0.0147], ["N", 0.3313, 0.9982, 0.0143], ["N", 0.1631, 0.1684, 0.0133], ["N", 0.3368, 0.5049, 0.0143], ["N", 0.4991, 0.8364, 0.0138], ["N", 0.4946, 0.3321, 0.0134], ["N", 0.6686, 0.6698, 0.0156], ["N", 0.8327, 0.0046, 0.0128], ["N", 0.6669, 0.171, 0.0134], ["N", 0.8307, 0.5002, 0.0137], ["N", 0.9998, 0.841, 0.0138], ["N", 0.9999, 0.3328, 0.0126], ["Ga", 0.1657, 0.6661, 0.0555], ["Ga", 0.3335, 0.0004, 0.0552], ["Ga", 0.1668, 0.1675, 0.0545], ["Ga", 0.3329, 0.4998, 0.0552], ["Ga", 0.4975, 0.8339, 0.056], ["Ga", 0.4988, 0.3322, 0.0549], ["Ga", 0.6653, 0.6653, 0.0575], ["Ga", 0.8365, 0.0035, 0.0554], ["Ga", 0.6672, 0.167, 0.0548], ["Ga", 0.8332, 0.4977, 0.056], ["Ga", 0.0026, 0.8372, 0.0558], ["Ga", 0.0006, 0.333, 0.0543], ["N", 0.0, 0.5, 0.0687], ["N", 0.1667, 0.8333, 0.0687], ["N", 0.0, 0.0, 0.0687], ["N", 0.1667, 0.3333, 0.0687], ["N", 0.3333, 0.6667, 0.0687], ["N", 0.3333, 0.1667, 0.0687], ["N", 0.5, 0.5, 0.0687], ["N", 0.6667, 0.8333, 0.0687], ["N", 0.5, 0.0, 0.0687], ["N", 0.6667, 0.3333, 0.0687], ["N", 0.8333, 0.6667, 0.0687], ["N", 0.8333, 0.1667, 0.0687], ["Ga", 0.0, 0.5, 0.1103], ["Ga", 0.1667, 0.8333, 0.1103], ["Ga", 0.0, 0.0, 0.1103], ["Ga", 0.1667, 0.3333, 0.1103], ["Ga", 0.3333, 0.6667, 0.1103], ["Ga", 0.3333, 0.1667, 0.1103], ["Ga", 0.5, 0.5, 0.1103], ["Ga", 0.6667, 0.8333, 0.1103], ["Ga", 0.5, 0.0, 0.1103], ["Ga", 0.6667, 0.3333, 0.1103], ["Ga", 0.8333, 0.6667, 0.1103], ["Ga", 0.8333, 0.1667, 0.1103], ["N", 0.1667, 0.6667, 0.1239], ["N", 0.3333, 1.0, 0.1239], ["N", 0.1667, 0.1667, 0.1239], ["N", 0.3333, 0.5, 0.1239], ["N", 0.5, 0.8333, 0.1239], ["N", 0.5, 0.3333, 0.1239], ["N", 0.6667, 0.6667, 0.1239], ["N", 0.8333, 1.0, 0.1239], ["N", 0.6667, 0.1667, 0.1239], ["N", 0.8333, 0.5, 0.1239], ["N", 0.0, 0.8333, 0.1239], ["N", 1.0, 0.3333, 0.1239], ["Ga", 0.1667, 0.6667, 0.1655], ["Ga", 0.3333, 1.0, 0.1655], ["Ga", 0.1667, 0.1667, 0.1655], ["Ga", 0.3333, 0.5, 0.1655], ["Ga", 0.5, 0.8333, 0.1655], ["Ga", 0.5, 0.3333, 0.1655], ["Ga", 0.6667, 0.6667, 0.1655], ["Ga", 0.8333, 1.0, 0.1655], ["Ga", 0.6667, 0.1667, 0.1655], ["Ga", 0.8333, 0.5, 0.1655], ["Ga", 0.0, 0.8333, 0.1655], ["Ga", 1.0, 0.3333, 0.1655], ["N", 0.0, 0.5, 0.1791], ["N", 0.1667, 0.8333, 0.1791], ["N", 0.0, 0.0, 0.1791], ["N", 0.1667, 0.3333, 0.1791], ["N", 0.3333, 0.6667, 0.1791], ["N", 0.3333, 0.1667, 0.1791], ["N", 0.5, 0.5, 0.1791], ["N", 0.6667, 0.8333, 0.1791], ["N", 0.5, 0.0, 0.1791], ["N", 0.6667, 0.3333, 0.1791], ["N", 0.8333, 0.6667, 0.1791], ["N", 0.8333, 0.1667, 0.1791], ["Ga", 0.0, 0.5, 0.2206], ["Ga", 0.1667, 0.8333, 0.2206], ["Ga", 0.0, 0.0, 0.2206], ["Ga", 0.1667, 0.3333, 0.2206], ["Ga", 0.3333, 0.6667, 0.2206], ["Ga", 0.3333, 0.1667, 0.2206], ["Ga", 0.5, 0.5, 0.2206], ["Ga", 0.6667, 0.8333, 0.2206], ["Ga", 0.5, 0.0, 0.2206], ["Ga", 0.6667, 0.3333, 0.2206], ["Ga", 0.8333, 0.6667, 0.2206], ["Ga", 0.8333, 0.1667, 0.2206], ["N", 0.1667, 0.6667, 0.2342], ["N", 0.3333, 1.0, 0.2342], ["N", 0.1667, 0.1667, 0.2342], ["N", 0.3333, 0.5, 0.2342], ["N", 0.5, 0.8333, 0.2342], ["N", 0.5, 0.3333, 0.2342], ["N", 0.6667, 0.6667, 0.2342], ["N", 0.8333, 1.0, 0.2342], ["N", 0.6667, 0.1667, 0.2342], ["N", 0.8333, 0.5, 0.2342], ["N", 0.0, 0.8333, 0.2342], ["N", 1.0, 0.3333, 0.2342], ["H", 0.3333, 1.0, 0.2559], ["H", 0.1667, 0.1667, 0.2559], ["H", 0.3333, 0.5, 0.2559], ["H", 0.5, 0.8333, 0.2559], ["H", 0.6667, 0.6667, 0.2559], ["H", 0.6667, 0.1667, 0.2559], ["H", 0.8333, 0.5, 0.2559], ["H", 0.0, 0.8333, 0.2559], ["H", 1.0, 0.3333, 0.2559], ["O", 0.8183, 0.1485, 0.6378], ["O", 0.3393, 0.1843, 0.6354], ["O", 0.437, 0.1766, 0.6872], ["O", 0.5077, 0.4969, 0.6352], ["O", 0.9154, 0.3257, 0.8452], ["O", 0.5097, 0.7853, 0.8578], ["Sc", 0.9664, 0.6717, 0.6596], ["La", 0.3557, 0.2163, 0.8733], ["O", 0.2272, 0.266, 0.6965], ["Sc", 0.8625, 0.3559, 0.6591], ["O", 0.5296, 0.9608, 0.6906], ["O", 0.5131, 0.0243, 0.9612], ["La", 0.1258, 0.9487, 0.9279], ["O", 0.4921, 0.9383, 0.8017], ["O", 0.3225, 0.6808, 0.9628], ["O", 0.6582, 0.8168, 0.685], ["O", 0.9577, 0.3649, 0.7495], ["La", 0.3993, 0.5743, 0.9305], ["O", 0.8031, 0.9635, 0.7429], ["Sc", 0.7386, 0.594, 0.8726], ["Sc", 0.6561, 0.8171, 0.8857], ["O", 0.8779, 0.5957, 0.7457], ["O", 0.8943, 0.1431, 0.7955], ["La", 0.0435, 0.2232, 0.9286], ["Sc", 0.7938, 0.3968, 0.7641], ["Sc", 0.7811, 0.388, 0.8254], ["O", 0.1313, 0.8019, 0.9633], ["Sc", 0.3609, 0.928, 0.766], ["O", 0.6646, 0.8221, 0.6322], ["O", 0.2211, 0.7283, 0.7632], ["La", 0.0039, 0.1934, 0.7296], ["O", 0.5312, 0.8324, 0.9169], ["O", 0.1912, 0.2261, 0.762], ["O", 0.9771, 0.0319, 0.6918], ["O", 0.8781, 0.5727, 0.8483], ["O", 0.5569, 0.4597, 0.8541], ["O", 0.5012, 0.9725, 0.6339], ["O", 0.5552, 0.9856, 0.7471], ["O", 0.3648, 0.0709, 0.7384], ["Sc", 0.6745, 0.6716, 0.6556], ["Sc", 0.6974, 0.0421, 0.7809], ["La", 0.0361, 0.5377, 0.8769], ["O", 0.1238, 0.7775, 0.6905], ["O", 0.6576, 0.3478, 0.9605], ["O", 0.9955, 0.5191, 0.6367], ["Sc", 0.8179, 0.3566, 0.935], ["O", 0.1377, 0.7531, 0.9058], ["La", 0.3546, 0.8624, 0.8794], ["O", 0.146, 0.1386, 0.8985], ["O", 0.6325, 0.6391, 0.9062], ["O", 0.2054, 0.365, 0.9605], ["O", 0.8709, 0.4951, 0.6875], ["O", 0.3072, 0.6369, 0.7001], ["La", 0.316, 0.8055, 0.6627], ["Sc", 0.1949, 0.1112, 0.7956], ["O", 0.8218, 0.1707, 0.9582], ["Sc", 0.5152, 0.4466, 0.8135], ["La", 0.5169, 0.7803, 0.724], ["O", 0.9469, 0.4862, 0.7978], ["La", 0.9064, 0.0022, 0.835], ["O", 0.6825, 0.2239, 0.7913], ["Sc", 0.5354, 0.1159, 0.716], ["O", 0.7769, 0.0307, 0.8871], ["O", 0.8195, 0.6611, 0.6325], ["O", 0.6314, 0.2216, 0.8494], ["O", 0.3074, 0.1253, 0.9617], ["La", 0.3898, 0.2921, 0.7287], ["O", 0.3488, 0.0238, 0.8514], ["Sc", 0.4981, 0.7673, 0.8168], ["O", 0.2024, 0.5483, 0.9109], ["Sc", 0.6501, 0.9659, 0.6554], ["O", 0.33, 0.6451, 0.6353], ["O", 0.1301, 0.1872, 0.8267], ["O", 0.9227, 0.3244, 0.9041], ["Sc", 0.5155, 0.3205, 0.6557], ["O", 0.2678, 0.9729, 0.7959], ["O", 0.1436, 0.3208, 0.6352], ["La", 0.3119, 0.4698, 0.666], ["O", 0.9623, 0.2871, 0.6856], ["O", 0.4758, 0.3368, 0.9162], ["O", 0.9894, 0.0149, 0.9583], ["O", 0.6797, 0.3239, 0.6372], ["O", 0.7988, 0.7918, 0.8618], ["Sc", 0.7362, 0.537, 0.7119], ["O", 0.8033, 0.5066, 0.9097], ["Sc", 0.6479, 0.0213, 0.9342], ["Sc", 0.1529, 0.6548, 0.9417], ["O", 0.0204, 0.0195, 0.6357], ["O", 0.6715, 0.6737, 0.734], ["O", 0.1461, 0.8329, 0.6359], ["O", 0.8352, 0.7126, 0.6856], ["O", 0.203, 0.6914, 0.843], ["Sc", 0.9927, 0.1633, 0.6572], ["O", 0.3481, 0.0441, 0.9078], ["O", 0.6962, 0.8743, 0.8037], ["O", 0.6964, 0.4929, 0.7957], ["O", 0.552, 0.474, 0.6876], ["O", 0.5509, 0.5518, 0.964], ["Sc", 0.4723, 0.1704, 0.9375], ["O", 0.4005, 0.2414, 0.8102], ["O", 0.9871, 0.8961, 0.8019], ["O", 0.9832, 0.4902, 0.9605], ["O", 0.478, 0.5946, 0.798], ["La", 0.0841, 0.7342, 0.8087], ["Sc", 0.4781, 0.1081, 0.8188], ["La", 0.0782, 0.5965, 0.7244], ["O", 0.6482, 0.1767, 0.9138], ["La", 0.058, 0.352, 0.8016], ["O", 0.6419, 0.3295, 0.7312], ["Sc", 0.7668, 0.2004, 0.8761], ["La", 0.1843, 0.0302, 0.6697], ["Sc", 0.6387, 0.4952, 0.9325], ["Sc", 0.8223, 0.8583, 0.7088], ["La", 0.7655, 0.7278, 0.7783]]}, "structure_after_r2scan": {"lattice_angstrom": [[9.567, 5.524, 0.0], [-9.567, 5.524, 0.0], [0.0, 0.0, 47.087]], "sites_fractional": [["Ga", 0.0031, 0.5037, 0.5967], ["Ga", 0.1646, 0.8339, 0.5963], ["Ga", 0.0031, 0.0001, 0.597], ["Ga", 0.1653, 0.3306, 0.5959], ["Ga", 0.3353, 0.6639, 0.5961], ["Ga", 0.3338, 0.1677, 0.5961], ["Ga", 0.5014, 0.4985, 0.5953], ["Ga", 0.6665, 0.8302, 0.5931], ["Ga", 0.5002, 0.9962, 0.595], ["Ga", 0.6718, 0.3322, 0.5967], ["Ga", 0.8327, 0.6653, 0.5936], ["Ga", 0.8322, 0.163, 0.5961], ["N", 0.169, 0.6681, 0.5828], ["N", 0.3336, 0.9998, 0.5828], ["N", 0.1679, 0.1666, 0.5819], ["N", 0.3329, 0.4962, 0.5823], ["N", 0.4989, 0.8295, 0.581], ["N", 0.5046, 0.3324, 0.5827], ["N", 0.6654, 0.6633, 0.5807], ["N", 0.8363, 0.0004, 0.5823], ["N", 0.6678, 0.1648, 0.5825], ["N", 0.835, 0.4981, 0.582], ["N", 0.0, 0.8342, 0.5818], ["N", 0.998, 0.3331, 0.5832], ["Ga", 0.167, 0.667, 0.5412], ["Ga", 0.3331, 0.0, 0.5412], ["Ga", 0.1669, 0.1667, 0.5409], ["Ga", 0.3333, 0.4995, 0.541], ["Ga", 0.4993, 0.8325, 0.5403], ["Ga", 0.5009, 0.3332, 0.5412], ["Ga", 0.6662, 0.6659, 0.54], ["Ga", 0.8347, 0.0007, 0.5409], ["Ga", 0.667, 0.1667, 0.541], ["Ga", 0.8335, 0.4992, 0.5408], ["Ga", 0.0005, 0.8342, 0.5407], ["Ga", 0.9997, 0.3335, 0.5413], ["N", 0.0, 0.5, 0.5271], ["N", 0.1667, 0.8333, 0.5271], ["N", 0.0, 0.0, 0.5271], ["N", 0.1667, 0.3333, 0.5271], ["N", 0.3333, 0.6667, 0.5271], ["N", 0.3333, 0.1667, 0.5271], ["N", 0.5, 0.5, 0.5271], ["N", 0.6667, 0.8333, 0.5271], ["N", 0.5, 0.0, 0.5271], ["N", 0.6667, 0.3333, 0.5271], ["N", 0.8333, 0.6667, 0.5271], ["N", 0.8333, 0.1667, 0.5271], ["Ga", 0.0, 0.5, 0.4856], ["Ga", 0.1667, 0.8333, 0.4856], ["Ga", 0.0, 0.0, 0.4856], ["Ga", 0.1667, 0.3333, 0.4856], ["Ga", 0.3333, 0.6667, 0.4856], ["Ga", 0.3333, 0.1667, 0.4856], ["Ga", 0.5, 0.5, 0.4856], ["Ga", 0.6667, 0.8333, 0.4856], ["Ga", 0.5, 0.0, 0.4856], ["Ga", 0.6667, 0.3333, 0.4856], ["Ga", 0.8333, 0.6667, 0.4856], ["Ga", 0.8333, 0.1667, 0.4856], ["N", 0.1667, 0.6667, 0.472], ["N", 0.3333, 1.0, 0.472], ["N", 0.1667, 0.1667, 0.472], ["N", 0.3333, 0.5, 0.472], ["N", 0.5, 0.8333, 0.472], ["N", 0.5, 0.3333, 0.472], ["N", 0.6667, 0.6667, 0.472], ["N", 0.8333, 1.0, 0.472], ["N", 0.6667, 0.1667, 0.472], ["N", 0.8333, 0.5, 0.472], ["N", 0.0, 0.8333, 0.472], ["N", 1.0, 0.3333, 0.472], ["Ga", 0.1667, 0.6667, 0.4304], ["Ga", 0.3333, 1.0, 0.4304], ["Ga", 0.1667, 0.1667, 0.4304], ["Ga", 0.3333, 0.5, 0.4304], ["Ga", 0.5, 0.8333, 0.4304], ["Ga", 0.5, 0.3333, 0.4304], ["Ga", 0.6667, 0.6667, 0.4304], ["Ga", 0.8333, 1.0, 0.4304], ["Ga", 0.6667, 0.1667, 0.4304], ["Ga", 0.8333, 0.5, 0.4304], ["Ga", 0.0, 0.8333, 0.4304], ["Ga", 1.0, 0.3333, 0.4304], ["N", 0.0, 0.5, 0.4168], ["N", 0.1667, 0.8333, 0.4168], ["N", 0.0, 0.0, 0.4168], ["N", 0.1667, 0.3333, 0.4168], ["N", 0.3333, 0.6667, 0.4168], ["N", 0.3333, 0.1667, 0.4168], ["N", 0.5, 0.5, 0.4168], ["N", 0.6667, 0.8333, 0.4168], ["N", 0.5, 0.0, 0.4168], ["N", 0.6667, 0.3333, 0.4168], ["N", 0.8333, 0.6667, 0.4168], ["N", 0.8333, 0.1667, 0.4168], ["Ga", 0.0, 0.5, 0.3752], ["Ga", 0.1667, 0.8333, 0.3752], ["Ga", 0.0, 0.0, 0.3752], ["Ga", 0.1667, 0.3333, 0.3752], ["Ga", 0.3333, 0.6667, 0.3752], ["Ga", 0.3333, 0.1667, 0.3752], ["Ga", 0.5, 0.5, 0.3752], ["Ga", 0.6667, 0.8333, 0.3752], ["Ga", 0.5, 0.0, 0.3752], ["Ga", 0.6667, 0.3333, 0.3752], ["Ga", 0.8333, 0.6667, 0.3752], ["Ga", 0.8333, 0.1667, 0.3752], ["N", 0.1667, 0.6667, 0.3616], ["N", 0.3333, 1.0, 0.3616], ["N", 0.1667, 0.1667, 0.3616], ["N", 0.3333, 0.5, 0.3616], ["N", 0.5, 0.8333, 0.3616], ["N", 0.5, 0.3333, 0.3616], ["N", 0.6667, 0.6667, 0.3616], ["N", 0.8333, 1.0, 0.3616], ["N", 0.6667, 0.1667, 0.3616], ["N", 0.8333, 0.5, 0.3616], ["N", 0.0, 0.8333, 0.3616], ["N", 1.0, 0.3333, 0.3616], ["H", 0.3333, 1.0, 0.34], ["H", 0.1667, 0.1667, 0.34], ["H", 0.3333, 0.5, 0.34], ["H", 0.5, 0.8333, 0.34], ["H", 0.6667, 0.6667, 0.34], ["H", 0.6667, 0.1667, 0.34], ["H", 0.8333, 0.5, 0.34], ["H", 0.0, 0.8333, 0.34], ["H", 1.0, 0.3333, 0.34], ["Ga", 0.9995, 0.4985, 0.9992], ["Ga", 0.1664, 0.8318, 0.0004], ["Ga", 0.9999, 0.0049, 0.9965], ["Ga", 0.1728, 0.3382, 0.9974], ["Ga", 0.3304, 0.6666, 0.0007], ["Ga", 0.3255, 0.1606, 0.9988], ["Ga", 0.5012, 0.501, 0.0002], ["Ga", 0.6664, 0.8344, 0.0075], ["Ga", 0.4988, 0.0035, 0.999], ["Ga", 0.6612, 0.3333, 0.9994], ["Ga", 0.8365, 0.6697, 0.0073], ["Ga", 0.8316, 0.17, 0.9976], ["N", 0.1627, 0.6635, 0.0146], ["N", 0.3322, 0.9974, 0.0141], ["N", 0.1635, 0.1675, 0.0129], ["N", 0.3368, 0.5032, 0.0139], ["N", 0.4996, 0.8358, 0.0136], ["N", 0.495, 0.3311, 0.0132], ["N", 0.669, 0.669, 0.0156], ["N", 0.8331, 0.0036, 0.0128], ["N", 0.6674, 0.1703, 0.0133], ["N", 0.8314, 0.4995, 0.0135], ["N", 0.0005, 0.8396, 0.0137], ["N", 0.0007, 0.3324, 0.0124], ["Ga", 0.1657, 0.6659, 0.0552], ["Ga", 0.3336, 0.0002, 0.0549], ["Ga", 0.1668, 0.1676, 0.0541], ["Ga", 0.3327, 0.4994, 0.0548], ["Ga", 0.4976, 0.8339, 0.0557], ["Ga", 0.4986, 0.332, 0.0546], ["Ga", 0.6655, 0.6654, 0.0572], ["Ga", 0.8363, 0.0034, 0.0551], ["Ga", 0.6672, 0.167, 0.0545], ["Ga", 0.8334, 0.4977, 0.0556], ["Ga", 0.0025, 0.837, 0.0555], ["Ga", 0.0008, 0.3329, 0.054], ["N", 0.0, 0.5, 0.0687], ["N", 0.1667, 0.8333, 0.0687], ["N", 0.0, 0.0, 0.0687], ["N", 0.1667, 0.3333, 0.0687], ["N", 0.3333, 0.6667, 0.0687], ["N", 0.3333, 0.1667, 0.0687], ["N", 0.5, 0.5, 0.0687], ["N", 0.6667, 0.8333, 0.0687], ["N", 0.5, 0.0, 0.0687], ["N", 0.6667, 0.3333, 0.0687], ["N", 0.8333, 0.6667, 0.0687], ["N", 0.8333, 0.1667, 0.0687], ["Ga", 0.0, 0.5, 0.1103], ["Ga", 0.1667, 0.8333, 0.1103], ["Ga", 0.0, 0.0, 0.1103], ["Ga", 0.1667, 0.3333, 0.1103], ["Ga", 0.3333, 0.6667, 0.1103], ["Ga", 0.3333, 0.1667, 0.1103], ["Ga", 0.5, 0.5, 0.1103], ["Ga", 0.6667, 0.8333, 0.1103], ["Ga", 0.5, 0.0, 0.1103], ["Ga", 0.6667, 0.3333, 0.1103], ["Ga", 0.8333, 0.6667, 0.1103], ["Ga", 0.8333, 0.1667, 0.1103], ["N", 0.1667, 0.6667, 0.1239], ["N", 0.3333, 1.0, 0.1239], ["N", 0.1667, 0.1667, 0.1239], ["N", 0.3333, 0.5, 0.1239], ["N", 0.5, 0.8333, 0.1239], ["N", 0.5, 0.3333, 0.1239], ["N", 0.6667, 0.6667, 0.1239], ["N", 0.8333, 1.0, 0.1239], ["N", 0.6667, 0.1667, 0.1239], ["N", 0.8333, 0.5, 0.1239], ["N", 0.0, 0.8333, 0.1239], ["N", 1.0, 0.3333, 0.1239], ["Ga", 0.1667, 0.6667, 0.1655], ["Ga", 0.3333, 1.0, 0.1655], ["Ga", 0.1667, 0.1667, 0.1655], ["Ga", 0.3333, 0.5, 0.1655], ["Ga", 0.5, 0.8333, 0.1655], ["Ga", 0.5, 0.3333, 0.1655], ["Ga", 0.6667, 0.6667, 0.1655], ["Ga", 0.8333, 1.0, 0.1655], ["Ga", 0.6667, 0.1667, 0.1655], ["Ga", 0.8333, 0.5, 0.1655], ["Ga", 0.0, 0.8333, 0.1655], ["Ga", 1.0, 0.3333, 0.1655], ["N", 0.0, 0.5, 0.1791], ["N", 0.1667, 0.8333, 0.1791], ["N", 0.0, 0.0, 0.1791], ["N", 0.1667, 0.3333, 0.1791], ["N", 0.3333, 0.6667, 0.1791], ["N", 0.3333, 0.1667, 0.1791], ["N", 0.5, 0.5, 0.1791], ["N", 0.6667, 0.8333, 0.1791], ["N", 0.5, 0.0, 0.1791], ["N", 0.6667, 0.3333, 0.1791], ["N", 0.8333, 0.6667, 0.1791], ["N", 0.8333, 0.1667, 0.1791], ["Ga", 0.0, 0.5, 0.2206], ["Ga", 0.1667, 0.8333, 0.2206], ["Ga", 0.0, 0.0, 0.2206], ["Ga", 0.1667, 0.3333, 0.2206], ["Ga", 0.3333, 0.6667, 0.2206], ["Ga", 0.3333, 0.1667, 0.2206], ["Ga", 0.5, 0.5, 0.2206], ["Ga", 0.6667, 0.8333, 0.2206], ["Ga", 0.5, 0.0, 0.2206], ["Ga", 0.6667, 0.3333, 0.2206], ["Ga", 0.8333, 0.6667, 0.2206], ["Ga", 0.8333, 0.1667, 0.2206], ["N", 0.1667, 0.6667, 0.2342], ["N", 0.3333, 1.0, 0.2342], ["N", 0.1667, 0.1667, 0.2342], ["N", 0.3333, 0.5, 0.2342], ["N", 0.5, 0.8333, 0.2342], ["N", 0.5, 0.3333, 0.2342], ["N", 0.6667, 0.6667, 0.2342], ["N", 0.8333, 1.0, 0.2342], ["N", 0.6667, 0.1667, 0.2342], ["N", 0.8333, 0.5, 0.2342], ["N", 0.0, 0.8333, 0.2342], ["N", 1.0, 0.3333, 0.2342], ["H", 0.3333, 1.0, 0.2559], ["H", 0.1667, 0.1667, 0.2559], ["H", 0.3333, 0.5, 0.2559], ["H", 0.5, 0.8333, 0.2559], ["H", 0.6667, 0.6667, 0.2559], ["H", 0.6667, 0.1667, 0.2559], ["H", 0.8333, 0.5, 0.2559], ["H", 0.0, 0.8333, 0.2559], ["H", 1.0, 0.3333, 0.2559], ["O", 0.8256, 0.1512, 0.6375], ["O", 0.3422, 0.1841, 0.635], ["O", 0.4391, 0.1741, 0.6867], ["O", 0.5116, 0.4982, 0.6348], ["O", 0.9155, 0.3121, 0.8449], ["O", 0.5313, 0.8072, 0.857], ["Sc", 0.9709, 0.6723, 0.6594], ["La", 0.3592, 0.2092, 0.8728], ["O", 0.2312, 0.2683, 0.695], ["Sc", 0.8642, 0.3558, 0.6594], ["O", 0.5388, 0.9662, 0.6899], ["O", 0.5151, 0.0215, 0.9607], ["La", 0.1289, 0.9455, 0.9275], ["O", 0.4988, 0.9343, 0.8], ["O", 0.3214, 0.6746, 0.9626], ["O", 0.6662, 0.8195, 0.6844], ["O", 0.9603, 0.369, 0.7476], ["La", 0.3991, 0.5683, 0.9302], ["O", 0.7966, 0.9649, 0.7412], ["Sc", 0.74, 0.5901, 0.8724], ["Sc", 0.6631, 0.8171, 0.8867], ["O", 0.8806, 0.5961, 0.7458], ["O", 0.9102, 0.1436, 0.79], ["La", 0.0356, 0.2086, 0.9275], ["Sc", 0.7979, 0.3963, 0.764], ["Sc", 0.7851, 0.3787, 0.8251], ["O", 0.1324, 0.7988, 0.9631], ["Sc", 0.366, 0.9277, 0.7651], ["O", 0.6681, 0.8221, 0.6318], ["O", 0.2264, 0.7282, 0.7621], ["La", 0.0052, 0.1937, 0.7309], ["O", 0.5305, 0.8247, 0.9172], ["O", 0.2015, 0.2287, 0.7613], ["O", 0.9827, 0.0329, 0.6922], ["O", 0.8767, 0.5641, 0.8477], ["O", 0.558, 0.4554, 0.854], ["O", 0.5091, 0.9744, 0.6333], ["O", 0.5597, 0.9897, 0.7461], ["O", 0.3683, 0.0724, 0.7381], ["Sc", 0.6796, 0.6728, 0.6555], ["Sc", 0.7061, 0.0415, 0.7791], ["La", 0.0359, 0.5342, 0.8765], ["O", 0.1282, 0.7807, 0.69], ["O", 0.6583, 0.3452, 0.9603], ["O", 0.9955, 0.5171, 0.6362], ["Sc", 0.8191, 0.3535, 0.9349], ["O", 0.1315, 0.7488, 0.9053], ["La", 0.356, 0.8538, 0.8802], ["O", 0.1429, 0.1304, 0.897], ["O", 0.6338, 0.6348, 0.9059], ["O", 0.2002, 0.3584, 0.9593], ["O", 0.8752, 0.4971, 0.6871], ["O", 0.3141, 0.6407, 0.6995], ["La", 0.3236, 0.8107, 0.6631], ["Sc", 0.2046, 0.1112, 0.7947], ["O", 0.8221, 0.1675, 0.9582], ["Sc", 0.5214, 0.4412, 0.8134], ["La", 0.5272, 0.7867, 0.7238], ["O", 0.9532, 0.4825, 0.7977], ["La", 0.9158, 0.9971, 0.8335], ["O", 0.6904, 0.2201, 0.7907], ["Sc", 0.5411, 0.1191, 0.7158], ["O", 0.78, 0.0303, 0.8935], ["O", 0.8238, 0.6622, 0.6322], ["O", 0.6346, 0.2136, 0.8493], ["O", 0.3085, 0.1237, 0.9613], ["La", 0.3935, 0.2923, 0.7281], ["O", 0.3511, 0.0142, 0.8509], ["Sc", 0.5132, 0.7715, 0.8165], ["O", 0.2141, 0.5606, 0.909], ["Sc", 0.6577, 0.968, 0.6551], ["O", 0.3331, 0.6488, 0.6351], ["O", 0.1375, 0.1863, 0.8258], ["O", 0.9263, 0.3237, 0.9041], ["Sc", 0.5175, 0.3202, 0.6556], ["O", 0.2735, 0.9699, 0.7953], ["O", 0.1485, 0.3246, 0.635], ["La", 0.3173, 0.4735, 0.6661], ["O", 0.9646, 0.2878, 0.6858], ["O", 0.4762, 0.3324, 0.9158], ["O", 0.9855, 0.0062, 0.9581], ["O", 0.6819, 0.3246, 0.6368], ["O", 0.8029, 0.7913, 0.8621], ["Sc", 0.7407, 0.5379, 0.7118], ["O", 0.8022, 0.5004, 0.9093], ["Sc", 0.6524, 0.0177, 0.9333], ["Sc", 0.1538, 0.6525, 0.9411], ["O", 0.0225, 0.0214, 0.6357], ["O", 0.6779, 0.6755, 0.7334], ["O", 0.1503, 0.8337, 0.6356], ["O", 0.84, 0.7135, 0.6852], ["O", 0.2062, 0.6822, 0.8427], ["Sc", 0.0012, 0.1683, 0.658], ["O", 0.3508, 0.0392, 0.9076], ["O", 0.7089, 0.8793, 0.8028], ["O", 0.7001, 0.4833, 0.7952], ["O", 0.557, 0.4743, 0.6872], ["O", 0.5548, 0.5519, 0.9639], ["Sc", 0.4744, 0.1667, 0.9374], ["O", 0.4074, 0.2359, 0.8102], ["O", 0.9923, 0.8916, 0.8014], ["O", 0.9842, 0.4891, 0.9602], ["O", 0.501, 0.6, 0.7979], ["La", 0.0926, 0.7303, 0.8083], ["Sc", 0.4821, 0.0995, 0.8186], ["La", 0.0829, 0.5965, 0.7242], ["O", 0.6498, 0.1753, 0.9137], ["La", 0.0651, 0.3499, 0.8025], ["O", 0.6469, 0.3298, 0.7304], ["Sc", 0.768, 0.1941, 0.877], ["La", 0.1864, 0.0302, 0.6702], ["Sc", 0.6396, 0.4907, 0.9321], ["Sc", 0.8281, 0.8586, 0.7087], ["La", 0.7669, 0.7185, 0.7784]]}, "definitions": "The barrier for holes is the channel's valence edge less the insulator's, and that for electrons is the insulator's conduction edge less the channel's. By our own rule, the glass's valence edge passes over one filled level for every 20 anions, which in oxides usually puts it 0.2 to 0.7 eV under the highest, and with nitrogen can put it further. Its conduction edge passes over up to as many empty levels that are spread over fewer than ten atoms.", "run_times": ["r²SCAN and HSE06 on the channel's crystal (4 atoms): 11 s on 16 vCPUs (Intel Xeon).", "melt, quench and vibrations of the glass with PET-MAD, 6 runs (100 atoms): 1,692 to 2,012 s each on 4 vCPUs (AMD EPYC).", "r²SCAN relaxation of the glass in the DFT code, 6 runs (100 atoms): 200 to 399 s each on 16 vCPUs (AMD EPYC, Intel Xeon).", "levels of the glass in the DFT code, once with HSE06 and twice with dielectric-dependent PBE0, 6 runs (100 atoms): 235 to 506 s each on 16 vCPUs (AMD EPYC, Intel Xeon).", "melt and quench of the insulator on the channel with PET-MAD, 10 runs (282 atoms): 1,252 to 2,584 s each on 16 vCPUs (AMD EPYC).", "r²SCAN relaxation of the stack in the DFT code, 10 runs (372 atoms): 445 to 986 s each on 16 vCPUs (Intel Xeon)."]}